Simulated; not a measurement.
{"formula": "Rh6PtSn", "space_group": "C2/m", "property": "relaxed structure and formation energy", "method": {"name": "r²SCAN", "program": "dft", "known_error": "On alloys and other crystals with few anions or none in our tests, it missed measured formation enthalpies by 0.05 eV per atom and volumes by 1.5% on average. Its competing phases and elements may have used any of our builds. Put on one zero, their energies agreed within 0.13 meV per atom in nine of ten, but about one magnetic run in fifty ended in another state."}, "notes": ["A learned potential took the relaxation's first steps, and DFT finished it. No distortion of lower symmetry was looked for, except any that an order of spins or orbitals brings, so the crystal may be unstable against one.", "The values with spin–orbit coupling rest on a further run, with no atom moved and the spins started along c. All the others leave it out.", "The hull is built from a list of measured and predicted phases of these elements, in the same method. Most of those were relaxed by a learned potential and then loosely by DFT, which in a few left the potential's cell as it was.", "In our tests the cohesive energies of 22 transition metals missed by 0.4 eV per atom on average, and a compound carries its elements' errors in proportion.", "The states at the Fermi level are averaged over about 0.1 eV.", "A label such as Rh1 counts that element's sites, in the structure's order.", "The formation energy is relative to fcc Rh, fcc Pt and grey Sn.", "Our list of phases has no other structure of this formula, so none was compared.", "r²SCAN puts grey tin, the reference for Sn, about 0.1 eV per atom too far below white tin, the metal (against the real difference in Mehl et al., arXiv:2010.07168). So a metal's formation energy can be about 0.1 eV too high for each Sn atom, as our fit to measured intermetallics also finds, with a wide scatter. That changes its energy above the hull only where elemental Sn is a competing phase."], "caution": "Some of these results are doubtful; see the notes after them.", "values": {"formation_energy_eV_per_atom": -0.128, "energy_above_hull_meV_per_atom": 40, "cohesive_energy_eV_per_atom": 5.33, "band_gap_eV": 0.0, "states_at_fermi_level_per_eV_per_atom": 1.39, "unenhanced_sommerfeld_coefficient_mJ_per_K2_per_mol_of_atoms": 3.27, "density_g_per_cm3": 13.24, "volume_Å3_per_atom": 14.6, "magnetic_order": "ferromagnetic", "kind_of_order_is_decided_in_this_method": false, "net_moment_μB_per_formula_unit": 1.09, "formation_energy_with_spin_orbit_eV_per_atom": -0.129, "band_gap_with_spin_orbit_eV": 0.0, "states_at_fermi_level_with_spin_orbit_per_eV_per_atom": 1.4, "dimensions_of_bonding": 3, "is_polar": false, "nearest_neighbours_Å": {"Rh–Rh": 2.7, "Rh–Pt": 2.71, "Rh–Sn": 2.74}, "neighbours": {"Rh1": "1 Pt at 2.71 Å, 8 Rh at 2.73 to 2.79 Å and 3 Sn (1 at 2.74 and 2 at 2.75 Å) [cuboctahedron]", "Rh2": "8 Rh at 2.70 to 2.75 Å, 3 Pt (1 at 2.73 and 2 at 2.74 Å) and 1 Sn at 2.74 Å [cuboctahedron]", "Rh3": "8 Rh at 2.70 to 2.79 Å, 2 Pt at 2.72 Å and 2 Sn at 2.79 Å [cuboctahedron]", "Pt": "12 Rh at 2.71 to 2.74 Å [cuboctahedron]", "Sn": "12 Rh (4 at 2.74, 4 at 2.75 and 4 at 2.79 Å) [cuboctahedron]"}, "shortest_distances_of_other_pairs_Å": {"Pt–Sn": 3.89, "Pt–Pt": 3.9, "Sn–Sn": 3.9}, "lowest_mixture_of_other_formulas": [{"formula": "Rh", "share_of_atoms": 0.5}, {"formula": "Rh3Sn", "space_group": "I4/mmm", "share_of_atoms": 0.25, "formation_energy_eV_per_atom": -0.289, "structure_is_from": "our own calculations"}, {"formula": "Pt2RhSn", "space_group": "P4/mmm", "share_of_atoms": 0.25, "formation_energy_eV_per_atom": -0.384, "structure_is_from": "OQMD"}], "energy_above_that_mixture_meV_per_atom": 40}, "structure": {"cell": {"a": 8.63, "b": 3.9, "c": 7.781, "beta": 116.84}, "sites": [["Rh", "4i", 0.2483, 0, 0.3719], ["Rh", "4i", 0.25, 0, 0.8759], ["Rh", "4i", 0.5, 0, 0.2442], ["Pt", "2a", 0, 0, 0], ["Sn", "2c", 0, 0, 0.5]], "relaxed_in": "r²SCAN", "before_relaxation": {"source": "a calculated one from the Alexandria database", "space_group": "C2/m", "cell": {"a": 8.716, "b": 3.942, "c": 7.849, "beta": 116.86}, "sites": [["Rh", "4i", 0.2478, 0, 0.3716], ["Rh", "4i", 0.2504, 0, 0.8762], ["Rh", "4i", 0.5, 0, 0.245], ["Pt", "2a", 0, 0, 0], ["Sn", "2c", 0, 0, 0.5]]}}, "notes_on_the_results": {"notes": ["The magnetic order is undecided, since the lowest states are too close to rank with confidence. DFT often gives a metal weak moments that the real one lacks, so this one's may not be real.", "Spin–orbit coupling takes its largest spin moment from 0.28 to 0.15 μB."]}, "run_times": {"relaxation_and_ground_state": ["The learned potential PET-MAD, first guess at the structure, which DFT may not use (8 atoms): 15 s on 4 vCPUs (AMD EPYC).", "r²SCAN single point, 8 runs (8 atoms): from 8 s (288 k-points, light settings) to 29 s (300 k-points, spin-polarised, light settings) on 4 vCPUs (AMD EPYC), summing to 2.8 min.", "r²SCAN single point, 13 runs: from 7 s (8 atoms, 384 k-points, spin-polarised, light settings) to 26 s (16 atoms, 192 k-points, spin-polarised, light settings) on 16 vCPUs (AMD EPYC), summing to 4.0 min.", "r²SCAN relaxation, 2 runs (8 atoms): 16 s (810 k-points, 4 steps) and 28 s (375 k-points, spin-polarised, 5 steps) on 16 vCPUs (AMD EPYC).", "r²SCAN single point with band energies (8 atoms, 810 k-points, bands at 546 k-points, spin-polarised): 34 s on 16 vCPUs (AMD EPYC).", "r²SCAN single point with density of states (8 atoms, 192 k-points, 1,536-point k-mesh for the density of states, spin-polarised): 17 s on 16 vCPUs (AMD EPYC).", "r²SCAN+SOC single point with density of states (8 atoms, 192 k-points, 1,536-point k-mesh for the density of states): 62 s on 16 vCPUs (AMD EPYC).", "Together these used 2.0 vCPU-hours."]}}